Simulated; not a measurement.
{"formula": "Sr2PaScBi4", "space_group": "P2/m", "property": "Bader charges", "method": {"name": "r²SCAN+rVV10, with Bader's analysis of the density", "program": "our DFT code", "known_error": "In our tests on over 100 crystals, our DFT code's and VASP's mean charges of an element differed by 0.01 e in the median, and by about 0.3 e at most, in perchlorates, where our DFT code's match a calculation with all the electrons."}, "notes": ["Sites are numbered by element in the order of the structure's list, and are given only where an element's atoms differ by 0.05 e or more.", "A Bader charge is not an oxidation state: in a salt it's usually smaller, and in an alloy it also counts how the atoms share the space.", "Our own script averages the atoms' charges, and gives any maximum of the density on a bond between two like atoms of a non-metal or metalloid to those atoms.", "The values leave out spin–orbit coupling.", "The remaining notes are on the crystal's structure and ground state.", "Few compounds of Pa have been made, so a missing competing phase is likelier than usual.", "The ground state's two gaps alone don't show whether spin–orbit coupling has inverted the bands.", "Without spin–orbit coupling, the gap in r²SCAN+rVV10 of a compound of Pb, Bi or Po can be far wider than the real one, as it is in PbTe and Bi₂Te₃.", "With spin–orbit coupling a gap in r²SCAN+rVV10 is usually too narrow, unless the bands are inverted, so it needn't be nearer the real one than the gap without."], "values": {"mean_charges_e": {"Sr": 1.39, "Pa": 1.65, "Sc": 1.57, "Bi": -1.5}, "charges_of_unlike_sites_e": {"Bi1": -1.47, "Bi2": -1.53}, "mean_basin_volumes_Å3": {"Sr": 21.2, "Pa": 24.5, "Sc": 13.6, "Bi": 47.2}}, "structure": {"cell": {"a": 7.745, "b": 4.55, "c": 8.072, "beta": 108.93}, "sites": [["Sr", "1a", 0, 0, 0], ["Sr", "1e", 0.5, 0.5, 0], ["Pa", "1f", 0, 0.5, 0.5], ["Sc", "1g", 0.5, 0, 0.5], ["Bi", "2m", 0.2443, 0, 0.7206], ["Bi", "2n", 0.2638, 0.5, 0.2835]], "relaxed_in": "r²SCAN+rVV10", "starting_structure": "a calculated one from the Alexandria database"}, "ground_state": {"method": "r²SCAN+rVV10", "program": "our DFT code", "energy_above_hull_meV_per_atom": 19, "magnetic_order": "none"}, "run_times": {"this_property": ["Our DFT code, r²SCAN+rVV10 single point with Bader charges (8 atoms, 144 k-points): 49 s on 4 vCPUs (Intel Xeon)."]}}